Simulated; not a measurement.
{"formula": "PdVF6", "space_group": "P-1", "property": "surface energy and band edges", "of": {"face": "(0 1 -1)", "termination": "F, with 2 F at 1.14 Å beneath it as cut"}, "method": {"name": "r²SCAN+U (U = 1 eV on V) on a slab", "program": "dft"}, "notes": ["The cut breaks 7.2 Pd–F (2.16 Å) bonds per nm², for the two new faces together.", "In the slab, the orbitals that have a U started from the crystal's own filling. The free atoms were slightly shaken. The outer ions' other fillings weren't searched, and one may lie lower.", "The slab is bare and stoichiometric. A learned potential (PET-OMat) chose its cut and starting positions, from which r²SCAN+U relaxed it.", "The remaining notes are on the crystal's structure and ground state.", "r²SCAN+U can choose the wrong magnetic order, or give one to a crystal that really has none.", "With a U, an order of the d orbitals can distort a crystal far more than it really does."], "caution": "Some of these results are doubtful; see the notes after them.", "values": {"surface_energy_J_per_m2": null, "ionisation_energy_eV": null, "electron_affinity_eV": null}, "structure": {"cell": {"a": 5.038, "b": 5.049, "c": 5.471, "alpha": 90.14, "beta": 116.81, "gamma": 119.74}, "sites": [["Pd", "1a", 0, 0, 0], ["V", "1g", 0, 0.5, 0.5], ["F", "2i", 0.1359, 0.7163, 0.26], ["F", "2i", 0.1438, 0.8756, 0.722], ["F", "2i", 0.4507, 0.5904, 0.7324]], "relaxed_in": "r²SCAN+U (U = 1 eV on V)", "starting_structure": "a calculated one from the Open Quantum Materials Database", "slab": {"atoms": 48, "thickness_A": 11.1, "surface_cell": {"a": 7.52, "b": 7.44, "gamma": 95.3}}}, "ground_state": {"method": "r²SCAN+U", "program": "dft", "energy_above_hull_meV_per_atom": 0, "magnetic_order": "antiferromagnetic"}, "notes_on_the_results": {"notes": ["The slab, or the cell that it's set against, may not have kept the crystal's state of spins and orbitals. So its figures are unreliable, and none is given as a value.", "The remaining notes are on the crystal's structure and ground state.", "The crystal's relaxation began in space group R-3 with 8 atoms in the primitive cell, and didn't keep that symmetry.", "Against the structure on which the magnetic orders were first compared, the lowest one's relaxation strains the crystal by up to 1.7% and shifts atoms by up to 0.08 Å.", "The crystal has moments on Pd, which has no U, and in our tests on such compounds the gap in r²SCAN+U was typically a third of HSE06's."], "on_the_method": {"known_error": "None applies, since it gives no value."}}, "run_times": {"this_property": ["The learned potential PET-OMat, first guess at the structure, which DFT may not use (16 atoms): 8 s on 4 vCPUs (AMD EPYC).", "The learned potential PET-OMat, screening and relaxations of candidate slabs, 4 runs: from 52 s (at most 96 atoms, 1 face) to 5.0 min (at most 96 atoms, 13 faces) on 16 vCPUs, summing to 12 min.", "r²SCAN+U relaxation in a fixed cell, 6 runs (spin-polarised): from 16 s (16 atoms, 63 k-points, 6 steps) to 2.8 min (48 atoms, 9 k-points, cell with vacuum, 11 steps) on 16 vCPUs, summing to 7.2 min.", "r²SCAN+U single point, 8 runs (spin-polarised): from 5 s (16 atoms, 4×4×4 k-mesh) to 93 s (48 atoms, 9 k-points, cell with vacuum) on 16 vCPUs, summing to 3.9 min.", "r²SCAN+U single point with band energies (16 atoms, 32 k-points, bands at 1 k-point, spin-polarised): 22 s on 4 vCPUs (Intel Xeon).", "HSE06 single point with band energies (16 atoms, 32 k-points, bands at 1 k-point, spin-polarised): 43 s on 16 vCPUs (AMD EPYC).", "Together these used 6.3 vCPU-hours.", "These runs were for 3 cuts of its faces together."]}}